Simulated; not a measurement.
{"formula": "Sr2Rh4InBi3", "space_group": "P-4m2", "property": "Bader charges", "method": {"name": "r²SCAN, with Bader's analysis of the density", "program": "our DFT code", "known_error": "In our tests on over 100 crystals, our DFT code's and VASP's mean charges of an element differed by 0.01 e in the median, and by about 0.3 e at most, in perchlorates, where our DFT code's match a calculation with all the electrons."}, "notes": ["Sites are numbered by element in the order of the structure's list, and are given only where an element's atoms differ by 0.05 e or more.", "A Bader charge is not an oxidation state: in a salt it's usually smaller, and in an alloy it also counts how the atoms share the space.", "Our own script averages the atoms' charges, and gives any maximum of the density on a bond between two like atoms of a non-metal or metalloid to those atoms.", "Electrons between the atoms, as in an electride, count as an atom's unless the density has a maximum there.", "The values leave out spin–orbit coupling."], "caution": "The crystal's structure or ground state is in some doubt; see the notes after the results.", "values": {"mean_charges_e": {"Sr": 1.42, "Rh": -0.78, "In": 0.34, "Bi": -0.01}, "charges_of_unlike_sites_e": {"Rh1": -0.59, "Rh2": -0.59, "Rh3": -0.98}, "mean_basin_volumes_Å3": {"Sr": 19.5, "Rh": 23.7, "In": 21.4, "Bi": 26.6}}, "structure": {"cell": {"a": 4.623, "c": 10.998}, "sites": [["Sr", "2g", 0, 0.5, 0.2474], ["Rh", "1a", 0, 0, 0], ["Rh", "1b", 0.5, 0.5, 0], ["Rh", "2g", 0, 0.5, 0.6281], ["In", "1c", 0.5, 0.5, 0.5], ["Bi", "1d", 0, 0, 0.5], ["Bi", "2g", 0, 0.5, 0.8708]], "relaxed_in": "r²SCAN", "starting_structure": "a calculated one from the Alexandria database"}, "ground_state": {"method": "r²SCAN", "program": "our DFT code", "energy_above_hull_meV_per_atom": 48, "magnetic_order": "antiferromagnetic", "kind_of_order_is_decided_in_this_method": false}, "notes_on_the_results": {"notes": ["The remaining notes are on the crystal's structure and ground state.", "The magnetic order is undecided, since the lowest states are too close to rank with confidence. DFT often gives a metal weak moments that the real one lacks, so this one's may not be real."]}, "run_times": {"this_property": ["Our DFT code, r²SCAN single point with Bader charges (20 atoms, 256 k-points, spin-polarised): 96 s on 16 vCPUs (AMD EPYC)."]}}